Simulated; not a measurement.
{"formula": "ZrTi2NiPd3As4", "space_group": "Pm", "property": "electric field gradients and quadrupole couplings", "method": {"name": "r²SCAN", "program": "our DFT code", "known_error": "In our tests on 74 crystals, 83 quadrupole couplings of various elements lay typically 10% from the measured ones, and within 25% four times in five, though small ones can be far off."}, "notes": ["The gradients are for atoms at rest. Vzz is the tensor's principal value of largest size. A coupling is the size of eQVzz/h, for the isotope's tabulated quadrupole moment Q (Stone, IAEA, INDC(NDS)-0833, 2021). A site's number counts its element's sites in the structure's order.", "The gradient at Ni is less sure than the known error says. In our repeats of gradients over 0.3 × 10²¹ V/m² that passed our other checks, our DFT code's and VASP's sizes differed by over a quarter at 17 of 48 sites of Ni and 12 of 44 of Ir, against 4% of all others."], "caution": "Some of these results are doubtful; see the notes after them.", "structure": {"cell": {"a": 6.452, "b": 3.816, "c": 7.431, "beta": 90.46}, "sites": [["Zr", "1a", 0, 0, 0], ["Ti", "1a", 0.493, 0, 0.1383], ["Ti", "1b", 0.9217, 0.5, 0.621], ["Ni", "1a", 0.087, 0, 0.371], ["Pd", "1a", 0.593, 0, 0.7459], ["Pd", "1b", 0.3033, 0.5, 0.8798], ["Pd", "1b", 0.8324, 0.5, 0.2561], ["As", "1a", 0.1959, 0, 0.6689], ["As", "1a", 0.6912, 0, 0.4331], ["As", "1b", 0.2344, 0.5, 0.2237], ["As", "1b", 0.7033, 0.5, 0.9382]], "relaxed_in": "r²SCAN", "starting_structure": "a calculated one from the Open Quantum Materials Database"}, "values": {"sites": {"Zr": {"Vzz_1e21_V_per_m2": -3.1, "asymmetry": 0.65, "isotope": "91Zr", "quadrupole_coupling_size_MHz": 13.2, "highest_NQR_line_MHz": 3.7}, "Ti1": {"Vzz_1e21_V_per_m2": -2.43, "asymmetry": 0.33, "isotope": "49Ti", "quadrupole_coupling_size_MHz": 14.5, "highest_NQR_line_MHz": 3.07}, "Ti2": {"Vzz_1e21_V_per_m2": 2.99, "asymmetry": 0.95, "isotope": "49Ti", "quadrupole_coupling_size_MHz": 17.8, "highest_NQR_line_MHz": 3.45}, "Ni": {"Vzz_1e21_V_per_m2": -2.3, "asymmetry": 0.6, "isotope": "61Ni", "quadrupole_coupling_size_MHz": 9.02, "highest_NQR_line_MHz": 4.77}, "Pd1": {"Vzz_1e21_V_per_m2": null}, "Pd2": {"Vzz_1e21_V_per_m2": null}, "Pd3": {"Vzz_1e21_V_per_m2": null}, "As1": {"Vzz_1e21_V_per_m2": -3.46, "asymmetry": 0.69, "Vzz_axis": "at 26° to its shortest bond (to Ni)", "isotope": "75As", "quadrupole_coupling_size_MHz": 26.0, "highest_NQR_line_MHz": 14.0}, "As2": {"Vzz_1e21_V_per_m2": -12.4, "asymmetry": 0.78, "Vzz_axis": "towards a neighbouring Ti", "isotope": "75As", "quadrupole_coupling_size_MHz": 93.2, "highest_NQR_line_MHz": 51.2}, "As3": {"Vzz_1e21_V_per_m2": 10.1, "asymmetry": 0.52, "Vzz_axis": "towards a neighbouring Pd", "isotope": "75As", "quadrupole_coupling_size_MHz": 75.7, "highest_NQR_line_MHz": 39.5}, "As4": {"Vzz_1e21_V_per_m2": 5.32, "asymmetry": 0.29, "Vzz_axis": "towards a neighbouring Pd", "isotope": "75As", "quadrupole_coupling_size_MHz": 40.0, "highest_NQR_line_MHz": 20.3}}}, "ground_state": {"method": "r²SCAN", "program": "our DFT code", "energy_above_hull_meV_per_atom": 27, "magnetic_order": "none"}, "notes_on_the_results": {"notes": ["In 10²¹ V/m², Vzz comes out as −2.73 (asymmetry 0.27) at Pd1, −1.37 (asymmetry 0.75) at Pd2 and +3.22 (asymmetry 0.55) at Pd3. That isn't given as a value, since it's what is left of large parts that cancel, on which our codes have disagreed.", "By Löwdin's projections, As2's p orbital along the axis of Vzz holds 1.35 electrons, and the two across it 1.23 each on average; As3's p orbital along the axis of Vzz holds 1.22 electrons, and the two across it 1.32 each on average; As4's p orbital along the axis of Vzz holds 1.28 electrons, and the two across it 1.31 each on average. These counts move charge from anions to cations, so they compare only between sites with like neighbours, and to about 0.03 electron. In our tests an imbalance of under 0.2 electron followed the gradient poorly.", "At Zr, Ti1, Ti2 and Ni, a coarser mesh of k-points may change the gradient by up to a quarter, or by 0.04 × 10²¹ V/m² where it is small.", "Where the asymmetry is near 1, Vzz's sign and axis say little."]}, "run_times": {"this_property": ["Our DFT code, r²SCAN single point with electric field gradients, 2 runs (11 atoms): 23 s (480 k-points) and 37 s (1,008 k-points) on 16 vCPUs (AMD EPYC).", "Our DFT code, r²SCAN single point (11 atoms, 480 k-points): 29 s on 16 vCPUs (AMD EPYC).", "Together these used 24 vCPU-minutes."]}}